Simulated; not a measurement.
{"title": "First ligand exchange, on hydroxylated rutile SnO₂(110), with 4.7 terminal OH and 4.7 bridging OH per nm²: GaMe₃ binds at O–H and loses Me as CH₄", "sort": "first ligand exchange", "process": "Steps of this sort occur in a precursor's half-cycle of atomic layer deposition. These molecules and this surface are one of many combinations that were calculated for comparison, and need not be a working process.", "equation": "O–H* + GaMe₃ → O–GaMe₂* + CH₄", "notation": "A star marks what is bound to the surface. Me is methyl.", "surface": "hydroxylated rutile SnO₂(110), with 4.7 terminal OH and 4.7 bridging OH per nm²", "molecules": ["GaMe₃, trimethylgallium (TMGa)", "CH₄, methane"], "series": [{"series": "on several surfaces: GaMe₃ binds at X–H and loses Me as CH₄", "what_changes": "the surface", "here": "hydroxylated rutile SnO₂(110), with 4.7 terminal OH and 4.7 bridging OH per nm²"}, {"series": "on hydroxylated rutile SnO₂(110), with 4.7 terminal OH and 4.7 bridging OH per nm²: MMe₃ binds at O–H and loses Me as CH₄", "what_changes": "the central atom M", "here": "Ga"}, {"series": "on hydroxylated rutile SnO₂(110), with 4.7 terminal OH and 4.7 bridging OH per nm²: GaL₃ binds at O–H and loses L as HL", "what_changes": "the ligand L", "here": "Me"}, {"series": "on hydroxylated rutile SnO₂(110), with 4.7 terminal OH and 4.7 bridging OH per nm²: GaMe₃ loses one Me after another, the first as it arrives from the gas", "what_changes": "the number of ligands already lost", "here": 0}], "method": {"slab": "The slab was cut from the bulk crystal, with 4 trilayers, of which the lowest 2 are held. Water was split on it, at places that were sought with the learned potential PET-MAD and ranked in r²SCAN+rVV10. Its back has the same ending, which is held too. The cell has r²SCAN+rVV10's own lattice constants. Binding on this face changes with the number of layers. On the bare slab, split water is bound about 0.1 eV (6%) more weakly than with five or six. For this record DFT relaxed all but the 90 held atoms of the slab's 180 (Sn₄₈H₂₄O₁₀₈), in a periodic cell of 11.71 by 11.71 Å at 70° (1.29 nm²) that is 30 Å high.", "dft": "Plane-wave PAW DFT in our DFT code, with a cutoff of 540 eV (around which the plane waves fade out), the Γ point alone, Gaussian smearing of 0.01 eV and a dipole correction. Each gas is one molecule in a box, at the same cutoff. Structures were converged on r²SCAN+rVV10's own forces, to 0.03 eV/Å unless a doubt says otherwise, by our optimiser, in which a learned potential only chooses the next point. Each energy is then a single point with a search for lower electronic states, magnetic ones included. The values in HSE06-D3(BJ), rev-vdW-DF2 and RPBE are such single points on r²SCAN+rVV10's structures, and not those methods' own minima or saddles. RPBE has no dispersion term, so can put a state that dispersion binds, as it does a large adsorbed molecule, far too high.", "search": "Paths were searched with the potential PET-MAD (PET-MAD-S 1.6, learned from r²SCAN without spin), with D3(BJ) added. From 28 choices of reacting atoms it relaxed 215 poses with the bonds half made, tried to climb from 32 of them to saddles, and drove the bonds from 20 other starts, and found 44 paths, repeats included. The choices were of these sorts: at an OH bonded to one Sn, with that group's own hydrogen; at an OH bonded to two Sn, with that group's own hydrogen; at an OH bonded to two Sn, with the proton of a neighbour, an OH bonded to one Sn; at an OH bonded to one Sn, with the proton of a neighbour, an OH bonded to one Sn; at an OH bonded to one Sn, with the proton of a neighbour, an OH bonded to two Sn; at an OH bonded to two Sn, with the proton of a neighbour, an OH bonded to two Sn; at an OH bonded to two Sn, with that group's own hydrogen, from a start that also touches an OH bonded to one Sn; at an OH bonded to one Sn, with that group's own hydrogen, from a start that also touches an OH bonded to two Sn; and 3 more. A second learned potential made 191 further searches for saddles and relaxed 200 poses of the adsorbed gas. The path that is given began as the second potential's proposal. 9 of the lowest paths were then tried in DFT. Each saddle has a negative curvature in DFT, and was followed down on both sides. A lower path, or another reaction altogether, may exist. Any barrier between the gas and the path's start wasn't searched for in DFT.", "zero_point_terms": "They are harmonic, from the vibrations of 20 atoms at and around the reacting bonds, with all the others held. Each is for r²SCAN+rVV10's own states, and needn't suit a method whose value is between others.", "warnings": "The optimiser's points go through the program's interface for dynamics, which can warn of a trajectory's energy whenever the search jumps to an unrelated structure. A real change of electronic state at a given structure shows against its single point, and is then listed as a doubt."}, "known_errors": ["This sort of step missed our check against measurements. Against 4 measured apparent activation energies, of silanes with silica's OH and of water with Al–CH₃, with zero-point terms added, r²SCAN+rVV10 was off by 0.27 eV on average (31% of their mean size), and too low in 2. On the same structures the error was 0.26 eV (30%) in HSE06-D3(BJ), 0.28 eV (33%) in rev-vdW-DF2, 0.48 eV (56%) in RPBE. Of 5 differences over 0.3 eV between those cases, r²SCAN+rVV10 had the right sign in 3, and was off by 0.45 eV (55%) on average. One reference was measured in supercritical CO₂, and one is our slope through two measured rates. No barrier of a metal precursor, or on a nitride, was checked. As a rough test of energies, one molecule's ligand exchanges in r²SCAN+rVV10 released this share of a whole cycle's measured heat, which includes the film's condensation: 72% for Al₂O₃.", "In 97 random steps of this kind, searched with one potential, a second search with twice the tries found a path more than 0.1 eV lower, or one with no barrier, in 16, where barriers averaged 0.9 eV. Three slower ones hadn't ended, and neither search can find a mechanism that wasn't among its routes.", "On our structures, mostly of non-metals, VASP's single points repeated 133 of r²SCAN+rVV10's barriers to 0.008 eV on average (1% of their mean size), and 159 reaction energies to 0.012 eV (1%). A finer k-mesh moved such values by under 0.01 eV on average (under 1%), and by 0.17 eV at most.", "Energies are electronic ones, extrapolated to no smearing, with no zero-point, thermal or entropy terms and no spin–orbit coupling. They hold for this slab and coverage, and the slab's size wasn't varied for this case."], "doubts": ["Some of these results are doubtful; see the notes after them."], "reacting_bonds": {"site_and_mechanism": "at an OH bonded to two Sn, with the proton of a neighbour, an OH bonded to one Sn", "bonds_to_form": ["H175–C186", "Ga181–O161"], "bonds_to_break": ["O174–H175", "Ga181–C186"], "pairs_that_the_search_drew_together": ["H167–O174"], "bonds_free_to_break_or_stay": ["O161–H167"]}, "outcome": "Two saddles were found on the path.", "values": [{"quantity": "barrier", "definition": "The energy of saddle 1 less that of the adsorbed complex. It's the path's largest rise from a minimum to a later saddle. The path itself starts 0.41 eV above the latter, and no barrier between those two was calculated.", "eV": {"r²SCAN+rVV10": 0.44, "HSE06-D3(BJ)": 0.48, "rev-vdW-DF2": 0.38, "RPBE": 0.65}, "agreement": "The slab's 3 methods with dispersion span 0.10 eV, or 23% of r²SCAN+rVV10's value.", "zero_point_term_to_add_eV": {"r²SCAN+rVV10": -0.09}}, {"quantity": "saddle's energy from the gas", "definition": "The energy of saddle 1 less that of the reactants apart. It's negative where the saddle lies below the gas's level.", "eV": {"r²SCAN+rVV10": -0.43, "HSE06-D3(BJ)": -0.41, "rev-vdW-DF2": -0.27, "RPBE": 0.85}, "agreement": "The slab's 3 methods with dispersion agree on the sign, and span 0.16 eV, or 37% of r²SCAN+rVV10's value. RPBE, without dispersion, has the opposite sign to r²SCAN+rVV10.", "zero_point_term_to_add_eV": {"r²SCAN+rVV10": -0.03}}, {"quantity": "reverse barrier", "definition": "The energy of saddle 1 less that of the path's end. It's the largest such rise on the way back from the path's end.", "eV": {"r²SCAN+rVV10": 1.86, "HSE06-D3(BJ)": 1.87, "rev-vdW-DF2": 1.71, "RPBE": 1.89}, "agreement": "The slab's 3 methods with dispersion span 0.16 eV, or 9% of r²SCAN+rVV10's value.", "zero_point_term_to_add_eV": {"r²SCAN+rVV10": -0.1}}, {"quantity": "largest rise", "definition": "Each method's own largest rise from one state to a later one, between the reactants and the products, among the states that it calculated. In r²SCAN+rVV10 it's from the adsorbed complex to saddle 1.", "eV": {"r²SCAN+rVV10": 0.44, "HSE06-D3(BJ)": 0.48, "rev-vdW-DF2": 0.38, "RPBE": 0.85}, "agreement": "The slab's 3 methods with dispersion span 0.10 eV, or 23% of r²SCAN+rVV10's value.", "zero_point_term_to_add_eV": {"r²SCAN+rVV10": -0.09}}, {"quantity": "adsorption energy", "definition": "The energy of the adsorbed complex less that of the reactants apart. It's negative where the gas binds, before it reacts. Only places near the reacting sites were searched.", "eV": {"r²SCAN+rVV10": -0.87, "HSE06-D3(BJ)": -0.89, "rev-vdW-DF2": -0.65, "RPBE": 0.2}, "agreement": "The slab's 3 methods with dispersion agree on the sign, and span 0.24 eV, or 28% of r²SCAN+rVV10's value. RPBE, without dispersion, has the opposite sign to r²SCAN+rVV10.", "zero_point_term_to_add_eV": {"r²SCAN+rVV10": 0.06}}, {"quantity": "reaction energy", "definition": "The energy of the products apart less that of the reactants apart. It's negative where the step releases energy. The surface after was relaxed from this path's end, and may not be in its lowest form.", "eV": {"r²SCAN+rVV10": -2.1, "HSE06-D3(BJ)": -2.06, "rev-vdW-DF2": -1.81, "RPBE": -1.15}, "agreement": "The slab's 3 methods with dispersion agree on the sign, and span 0.29 eV, or 14% of r²SCAN+rVV10's value. RPBE, without dispersion, has the same sign as r²SCAN+rVV10.", "zero_point_term_to_add_eV": {"r²SCAN+rVV10": 0.04}}, {"quantity": "reaction energy before anything leaves", "definition": "The energy of the path's end less that of the reactants apart.", "eV": {"r²SCAN+rVV10": -2.29, "HSE06-D3(BJ)": -2.28, "rev-vdW-DF2": -1.98, "RPBE": -1.05}, "agreement": "The slab's 3 methods with dispersion agree on the sign, and span 0.31 eV, or 14% of r²SCAN+rVV10's value. RPBE, without dispersion, has the same sign as r²SCAN+rVV10.", "zero_point_term_to_add_eV": {"r²SCAN+rVV10": 0.08}}, {"quantity": "desorption energy of what leaves", "definition": "The energy of the products apart less that of the path's end. It includes the surface's relaxation afterwards, and no barrier to it was searched for.", "eV": {"r²SCAN+rVV10": 0.2, "HSE06-D3(BJ)": 0.22, "rev-vdW-DF2": 0.17, "RPBE": -0.1}, "agreement": "The slab's 3 methods with dispersion agree on the sign, and span 0.05 eV, or 25% of r²SCAN+rVV10's value. RPBE, without dispersion, has the opposite sign to r²SCAN+rVV10.", "zero_point_term_to_add_eV": {"r²SCAN+rVV10": -0.03}}], "rate_constants": {"about": "log₁₀ of rates in s⁻¹ over one saddle at one site, by harmonic transition-state theory. Each takes its method's energies, and r²SCAN+rVV10's quantum vibrations of the atoms that the zero-point terms cover, with those under 50 cm⁻¹ raised to that. The spread is that of the methods with dispersion. It isn't the whole error, since tunnelling, other paths, anharmonic motion and the other atoms' entropy are left out. None is given where a barrier is too low for the theory, or from a molecule that the method binds by under 3kT. They haven't been checked against measurements, and aren't rates of growth or etching.", "tables": [{"of": "From the gas over saddle 1. It's for a free site and an ideal gas at 1 Torr, and holds while adsorbed molecules mostly desorb again. None is given where they would mostly fill the site.", "rates": [{"celsius": 100, "log10_per_second": {"r²SCAN+rVV10": null, "HSE06-D3(BJ)": null, "rev-vdW-DF2": 3.4, "RPBE": -11.6}}, {"celsius": 200, "log10_per_second": {"r²SCAN+rVV10": 4.4, "HSE06-D3(BJ)": 4.1, "rev-vdW-DF2": 2.7, "RPBE": -9.2}, "spread_in_decades": 1.7}, {"celsius": 300, "log10_per_second": {"r²SCAN+rVV10": 3.6, "HSE06-D3(BJ)": 3.4, "rev-vdW-DF2": 2.2, "RPBE": -7.6}, "spread_in_decades": 1.4}, {"celsius": 400, "log10_per_second": {"r²SCAN+rVV10": 3.1, "HSE06-D3(BJ)": 2.9, "rev-vdW-DF2": 1.9, "RPBE": -6.5}, "spread_in_decades": 1.2}]}, {"of": "From the adsorbed complex over saddle 1. The molecule can desorb instead, so this doesn't rank gases by how readily they react.", "rates": [{"celsius": 100, "log10_per_second": {"r²SCAN+rVV10": 7.7, "HSE06-D3(BJ)": 7.1, "rev-vdW-DF2": 8.5, "RPBE": null}, "spread_in_decades": 1.4}, {"celsius": 200, "log10_per_second": {"r²SCAN+rVV10": 8.7, "HSE06-D3(BJ)": 8.2, "rev-vdW-DF2": 9.3, "RPBE": null}, "spread_in_decades": 1.1}, {"celsius": 300, "log10_per_second": {"r²SCAN+rVV10": 9.4, "HSE06-D3(BJ)": 9.0, "rev-vdW-DF2": 9.9, "RPBE": null}, "spread_in_decades": 0.9}, {"celsius": 400, "log10_per_second": {"r²SCAN+rVV10": 9.8, "HSE06-D3(BJ)": 9.5, "rev-vdW-DF2": 10.3, "RPBE": null}, "spread_in_decades": 0.8}]}, {"of": "Backwards from the path's end over saddle 1. The molecule can desorb instead, so this doesn't rank gases by how readily they react.", "rates": [{"celsius": 100, "log10_per_second": {"r²SCAN+rVV10": -12.1, "HSE06-D3(BJ)": -12.2, "rev-vdW-DF2": -10.1, "RPBE": null}, "spread_in_decades": 2.1}, {"celsius": 200, "log10_per_second": {"r²SCAN+rVV10": -7.2, "HSE06-D3(BJ)": -7.3, "rev-vdW-DF2": -5.6, "RPBE": null}, "spread_in_decades": 1.7}, {"celsius": 300, "log10_per_second": {"r²SCAN+rVV10": -4.0, "HSE06-D3(BJ)": -4.0, "rev-vdW-DF2": null, "RPBE": null}}, {"celsius": 400, "log10_per_second": {"r²SCAN+rVV10": null, "HSE06-D3(BJ)": -1.7, "rev-vdW-DF2": null, "RPBE": null}}]}]}, "notes": ["Where two minima follow each other on the path, the saddle between them wasn't located. They can differ in conformation or in bonding.", "A separate search over sites and conformers found no product of this equation alone that lies more than 0.05 eV below this path's."], "states": {"about": "All of these are r²SCAN+rVV10's, unless a key names another method. An atom's number is its place in the cell, and a bonded neighbour is any atom within about 1.3 times the sum of the covalent radii, which at a saddle can be a mere contact. Energies count from the surface before the step, with any arriving gas far away. An imaginary wavenumber is from DFT's curvature along a direction that the optimiser's model gave, so its size is a lower limit. Stiff vibrations are the harmonic ones above 1300 cm⁻¹, of the atoms around the reacting bonds alone. A slab's gap and edges are those of the whole thin slab at its k-points, surface states and underside included, so they aren't the material's own. Where a molecule has no bound empty level, its LUMO is a state of its box. The dipole is the whole cell's, and is positive where its positive end is on top.", "in_order": [{"state": "the surface before the step", "is": "a minimum", "lengths_Å": {"O174–H175": 0.97, "H167–O174": 1.73, "O161–H167": 1.0}, "stiff_vibrations_per_cm": [3004, 3736], "bonded_neighbours_Å": {"O161": "H167 1.00, Sn150 2.10, Sn147 2.11", "H167": "O161 1.00", "O174": "H175 0.97, Sn144 2.02", "H175": "O174 0.97"}, "bader_charges_e": {"O161": -1.27, "H167": 0.64, "O174": -1.24, "H175": 0.59}, "gap_eV": {"r²SCAN+rVV10": 2.29, "HSE06-D3(BJ)": 3.39}, "band_edges_from_the_vacuum_eV": {"r²SCAN+rVV10": {"highest_filled": -7.49, "lowest_empty": -5.2}, "HSE06-D3(BJ)": {"highest_filled": -8.39, "lowest_empty": -4.99}}, "dipole_e_Å": 0.0}, {"state": "the arriving gas", "is": "a molecule of GaC₃H₉", "lengths_Å": {"Ga181–C186": 1.96}, "bonded_neighbours_Å": {"Ga181": "C182 1.96, C190 1.96, C186 1.96", "C186": "H188 1.09, H189 1.09, H187 1.09, Ga181 1.96"}, "bader_charges_e": {"Ga181": 1.31, "C186": -0.41}, "homo_lumo_gap_eV": {"r²SCAN+rVV10": 5.44, "HSE06-D3(BJ)": 6.18}}, {"state": "the adsorbed complex", "is": "a minimum off the path, the lowest that was found with the gas whole, which may lie at another site", "energy_eV": -0.87, "lengths_Å": {"Ga181–C186": 1.98, "Ga181–O174": 2.15, "Ga181–H175": 2.48}, "bonded_neighbours_Å": {"O174": "H175 0.98, Sn144 2.05, Ga181 2.15", "H175": "O174 0.98", "Ga181": "C190 1.98, C186 1.98, C182 1.99, O174 2.15", "C186": "H189 1.09, H188 1.09, H187 1.09, Ga181 1.98"}, "bader_charges_e": {"O174": -1.28, "H175": 0.62, "Ga181": 1.39, "C186": -0.41, "sum over the atoms from the gas": -0.03}, "gap_eV": {"r²SCAN+rVV10": 0.55, "HSE06-D3(BJ)": 1.3}, "dipole_e_Å": -0.32, "other_bonds_since_the_reactants": "O174–Ga181 formed"}, {"state": "the path's start", "is": "a minimum", "energy_eV": -0.45, "lengths_Å": {"H175–C186": 3.09, "Ga181–O161": 2.6, "O174–H175": 0.97, "Ga181–C186": 1.96, "H167–O174": 1.56, "O161–H167": 1.04}}, {"state": "saddle 1", "is": "a saddle", "energy_eV": -0.43, "lengths_Å": {"H175–C186": 2.99, "Ga181–O161": 2.43, "O174–H175": 0.97, "Ga181–C186": 1.96, "H167–O174": 1.29, "O161–H167": 1.18}, "angles_deg": {"O174–H175–C186": 82, "Ga181–C186–H175": 96, "C186–Ga181–O161": 98, "H167–O161–Ga181": 92}, "imaginary_wavenumber_per_cm": 504, "bonded_neighbours_Å": {"O161": "H167 1.18, Sn150 2.12, Sn147 2.13", "H167": "O161 1.18", "O174": "H175 0.97, Sn144 2.05", "H175": "O174 0.97", "Ga181": "C186 1.96, C182 1.97, C190 1.99", "C186": "H189 1.09, H187 1.09, H188 1.10, Ga181 1.96"}, "bader_charges_e": {"O161": -1.29, "H167": 0.63, "O174": -1.22, "H175": 0.61, "Ga181": 1.35, "C186": -0.41}, "gap_eV": {"r²SCAN+rVV10": 1.07, "HSE06-D3(BJ)": 1.82}, "dipole_e_Å": -0.06}, {"state": "intermediate 1", "is": "a minimum", "energy_eV": -0.82, "lengths_Å": {"H175–C186": 3.28, "Ga181–O161": 2.07, "O174–H175": 1.0, "Ga181–C186": 2.0, "H167–O174": 0.98, "O161–H167": 2.84}}, {"state": "intermediate 2", "is": "a minimum", "energy_eV": -0.8, "lengths_Å": {"H175–C186": 2.03, "Ga181–O161": 2.08, "O174–H175": 0.98, "Ga181–C186": 2.02, "H167–O174": 1.0, "O161–H167": 3.46}}, {"state": "saddle 2", "is": "a saddle", "energy_eV": -0.55, "lengths_Å": {"H175–C186": 1.48, "Ga181–O161": 1.97, "O174–H175": 1.19, "Ga181–C186": 2.18, "H167–O174": 0.98, "O161–H167": 3.37}, "angles_deg": {"O174–H175–C186": 160, "Ga181–C186–H175": 76, "C186–Ga181–O161": 109, "H167–O161–Ga181": 74}, "imaginary_wavenumber_per_cm": 922, "bonded_neighbours_Å": {"O161": "Ga181 1.97, Sn147 2.04, Sn150 2.05", "H167": "O174 0.98", "O174": "H167 0.98, H175 1.19, Sn144 2.08", "H175": "O174 1.19", "Ga181": "C190 1.96, C182 1.96, C186 2.18, O161 1.97", "C186": "H187 1.09, H189 1.10, H188 1.10, Ga181 2.18"}, "bader_charges_e": {"O161": -1.31, "H167": 0.63, "O174": -1.24, "H175": 0.51, "Ga181": 1.46, "C186": -0.49}, "gap_eV": {"r²SCAN+rVV10": 1.36, "HSE06-D3(BJ)": 2.11}, "dipole_e_Å": 0.09}, {"state": "the path's end", "is": "a minimum", "energy_eV": -2.29, "lengths_Å": {"H175–C186": 1.09, "Ga181–O161": 1.95, "O174–H175": 2.71, "Ga181–C186": 4.57, "H167–O174": 0.97, "O161–H167": 3.45}, "bonded_neighbours_Å": {"O161": "Ga181 1.95, Sn147 2.05, Sn150 2.06", "H167": "O174 0.97", "O174": "H167 0.97, Ga181 2.02, Sn144 2.09", "H175": "C186 1.09", "Ga181": "O161 1.95, O174 2.02, C182 1.96, C190 1.96", "C186": "H189 1.09, H187 1.09, H188 1.09, H175 1.09"}, "bader_charges_e": {"O161": -1.31, "H167": 0.61, "O174": -1.26, "H175": 0.01, "Ga181": 1.54, "C186": -0.02}, "gap_eV": {"r²SCAN+rVV10": 1.47, "HSE06-D3(BJ)": 2.22}, "dipole_e_Å": 0.06, "other_bonds_since_the_reactants": "O174–Ga181 formed"}, {"state": "the surface after the step", "is": "a minimum", "lengths_Å": {"Ga181–O161": 1.95, "H167–O174": 0.97, "O161–H167": 3.46}, "bonded_neighbours_Å": {"O161": "Ga181 1.95, Sn147 2.05, Sn150 2.06", "H167": "O174 0.97", "O174": "H167 0.97, Ga181 2.03, Sn144 2.10", "Ga181": "O161 1.95, O174 2.03, C182 1.96, C190 1.96"}, "bader_charges_e": {"O161": -1.31, "H167": 0.61, "O174": -1.26, "Ga181": 1.54}, "gap_eV": {"r²SCAN+rVV10": 1.49, "HSE06-D3(BJ)": 2.24}, "band_edges_from_the_vacuum_eV": {"r²SCAN+rVV10": {"highest_filled": -6.6, "lowest_empty": -5.11}, "HSE06-D3(BJ)": {"highest_filled": -7.16, "lowest_empty": -4.92}}, "dipole_e_Å": 0.05, "other_bonds_since_the_reactants": "O174–Ga181 formed"}, {"state": "the leaving gas", "is": "a molecule of CH₄", "lengths_Å": {"H175–C186": 1.09}, "bonded_neighbours_Å": {"H175": "C186 1.09", "C186": "H187 1.09, H189 1.09, H188 1.09, H175 1.09"}, "bader_charges_e": {"H175": -0.01, "C186": 0.02}, "homo_lumo_gap_eV": {"r²SCAN+rVV10": 9.74, "HSE06-D3(BJ)": 10.18}}]}, "structures": {"about": "Positions in Å of the reacting groups and the atoms that hold them, with the vacuum along +z. The slab is periodic in its plane, so two bonded atoms may be printed a cell apart. The minima and saddles are r²SCAN+rVV10's.", "the path's start": "Sn144 5.90 8.30 18.50; Sn147 2.68 10.12 18.44; Sn150 5.30 11.96 18.46; O161 4.09 10.87 19.86; H167 4.65 10.06 20.18; O174 5.50 8.77 20.42; H175 4.93 8.10 20.82; Ga181 3.67 11.55 22.33; C182 1.72 11.31 22.32; H183 1.35 11.10 21.32; H184 1.22 12.21 22.69; H185 1.41 10.47 22.95; C186 4.90 10.22 23.06; H187 4.50 9.21 23.06; H188 5.10 10.51 24.10; H189 5.86 10.21 22.54; C190 4.35 13.40 22.16; H191 4.50 13.62 21.10; H192 3.66 14.13 22.61; H193 5.32 13.52 22.66", "saddle 1": "Sn144 5.90 8.30 18.47; Sn147 2.69 10.13 18.45; Sn150 5.30 11.95 18.48; O161 4.12 10.83 19.86; H167 4.74 9.89 20.19; O174 5.44 8.83 20.40; H175 4.85 8.17 20.80; Ga181 3.70 11.46 22.17; C182 1.74 11.24 22.18; H183 1.35 11.30 21.16; H184 1.29 12.04 22.77; H185 1.43 10.28 22.59; C186 4.87 10.16 23.04; H187 4.48 9.14 23.02; H188 4.94 10.46 24.09; H189 5.89 10.15 22.63; C190 4.38 13.33 22.09; H191 4.46 13.64 21.05; H192 3.70 14.01 22.63; H193 5.37 13.42 22.54", "saddle 2": "Sn144 5.91 8.31 18.51; Sn147 2.70 10.14 18.49; Sn150 5.28 11.94 18.47; O161 4.05 10.96 19.78; H167 6.71 9.16 20.79; O174 5.93 8.62 20.57; H175 5.05 8.93 21.32; Ga181 3.98 10.94 21.75; C182 2.12 11.34 22.22; H183 1.42 10.70 21.69; H184 1.90 12.38 21.97; H185 1.97 11.21 23.29; C186 4.10 8.88 22.45; H187 3.08 8.54 22.27; H188 4.12 9.37 23.43; H189 4.72 7.99 22.62; C190 5.54 11.87 22.48; H191 5.60 12.91 22.14; H192 5.43 11.88 23.57; H193 6.48 11.38 22.25", "the path's end": "Sn144 5.90 8.32 18.53; Sn147 2.69 10.14 18.48; Sn150 5.28 11.94 18.46; O161 4.06 10.94 19.78; H167 6.71 9.00 20.82; O174 5.81 8.72 20.58; H175 5.74 6.27 21.73; Ga181 4.64 10.12 21.45; C182 3.10 9.36 22.40; H183 2.85 8.32 22.17; H184 2.22 9.97 22.23; H185 3.34 9.41 23.46; C186 5.28 5.73 22.56; H187 4.63 4.94 22.18; H188 4.71 6.43 23.17; H189 6.06 5.29 23.17; C190 5.81 11.34 22.44; H191 5.66 12.38 22.13; H192 5.53 11.27 23.50; H193 6.87 11.10 22.35"}, "notes_on_the_results": {"doubts": ["The path's start lies 0.41 eV above the adsorbed complex. No path up to it was converged, so a higher saddle may lie there. Or a much easier way may start from that complex."]}, "run_times": ["search for the step's paths with the learned potential PET-MAD and D3(BJ) (193 atoms): 8,377 s on 16 vCPUs (AMD EPYC).", "first guesses at the step's saddles with the learned potential PET-MAD and D3(BJ) (193 atoms): 932 s on 16 vCPUs (AMD EPYC).", "searches for saddles and their ends with a learned potential, and not DFT, 3 runs (193 atoms): 42 to 233 s each on one shared H100.", "turning groups about their bonds, with no energies: 4 s on 4 vCPUs (AMD EPYC).", "relaxations with a learned potential, and not DFT, 2 runs (188 to 193 atoms): 52 to 56 s each on one shared H100.", "checks of the proposed structures with the learned potential PET-MAD and D3(BJ), 2 runs (193 atoms): 68 to 461 s each on 8 vCPUs (AMD EPYC, Intel Xeon).", "r²SCAN+rVV10 relaxation in our DFT code, with the learned potential PET-MAD choosing the steps, 11 runs (180 to 193 atoms): 57 to 248 s each on 16 vCPUs (AMD EPYC, Intel Xeon).", "r²SCAN+rVV10 single point in our DFT code, with a search for lower electronic states, 17 runs (180 to 193 atoms): 69 to 246 s each on 16 vCPUs (AMD EPYC, Intel Xeon).", "r²SCAN+rVV10 relaxation of a molecule in our DFT code, with the learned potential PET-MAD choosing the steps, 3 runs (5 to 13 atoms): 15 to 44 s each on 8 vCPUs (AMD EPYC, Intel Xeon).", "r²SCAN+rVV10 single point of a molecule in our DFT code, with a search for lower electronic states, 3 runs (5 to 13 atoms): 17 to 40 s each on 8 vCPUs (AMD EPYC, Intel Xeon).", "r²SCAN+rVV10 search for saddles and their ends in our DFT code, with the learned potential PET-MAD choosing the steps, 3 runs (193 atoms): 1,916 to 2,905 s each on 16 vCPUs (AMD EPYC, Intel Xeon).", "search for the lowest product with the learned potential PET-MAD and D3(BJ) (193 atoms): 1,245 s on 16 vCPUs (AMD EPYC).", "rev-vdW-DF2 single point of a molecule in our DFT code, with a search for lower electronic states, 2 runs (5 to 13 atoms): 11 to 20 s each on 8 vCPUs (AMD EPYC).", "RPBE single point of a molecule in our DFT code, with a search for lower electronic states, 2 runs (5 to 13 atoms): 7 to 11 s each on 8 vCPUs (AMD EPYC).", "HSE06-D3(BJ) single point of a molecule in our DFT code, with a search for lower electronic states, 2 runs (5 to 13 atoms): 12 to 38 s each on 8 vCPUs (AMD EPYC).", "rev-vdW-DF2 single point in our DFT code, with a search for lower electronic states (180 atoms): 75 s on 16 vCPUs (AMD EPYC).", "RPBE single point in our DFT code, with a search for lower electronic states (180 atoms): 93 s on 16 vCPUs (Intel Xeon Platinum 8488C).", "HSE06-D3(BJ) single point in our DFT code, with a search for lower electronic states (180 atoms): 826 s on 16 vCPUs (Intel Xeon).", "rev-vdW-DF2 single points on 5 structures in our DFT code, with a search for lower electronic states (193 atoms): 314 s on 16 vCPUs (AMD EPYC).", "RPBE single points on 5 structures in our DFT code, with a search for lower electronic states (193 atoms): 382 s on 16 vCPUs (AMD EPYC).", "HSE06-D3(BJ) single points on 5 structures in our DFT code, with a search for lower electronic states (193 atoms): 2,535 s on 16 vCPUs (Intel Xeon).", "r²SCAN+rVV10 force constants by finite differences in our DFT code, 6 runs (180 to 193 atoms): 401 to 3,712 s each on 16 vCPUs (AMD EPYC, Intel Xeon).", "r²SCAN+rVV10 force constants by finite differences in our DFT code, 2 runs (5 to 13 atoms): 54 to 386 s each on 8 vCPUs (AMD EPYC)."]}